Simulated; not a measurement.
{"formula": "Ba2CoRuO6", "space_group": "Cm", "property": "relaxed structure and formation energy", "method": {"name": "r²SCAN+U (U = 2.3 eV on Co)", "program": "dft", "known_error": "On oxides and halides with a U in our tests, it missed measured formation enthalpies by 0.03 eV per atom and volumes by 1% on average. Its competing phases and elements may have used any of our builds. Put on one zero, their energies agreed within 0.13 meV per atom in nine of ten, but about one magnetic run in fifty ended in another state."}, "notes": ["A learned potential took the relaxation's first steps, and DFT finished it. No distortion of lower symmetry was looked for, except any that an order of spins or orbitals brings, so the crystal may be unstable against one.", "The hull is built from a list of measured and predicted phases of these elements, in the same method. Most of those were relaxed by a learned potential and then loosely by DFT, which in a few left the potential's cell as it was.", "The energies of the metals with a U, and of O₂, F₂ and Cl₂, each have a shift that is fitted to measured formation enthalpies.", "A label such as Ba1 counts that element's sites, in the structure's order.", "The formation energy is relative to bcc Ba, Co's fitted energy, hcp Ru and O₂'s fitted energy.", "The calculation leaves out spin–orbit coupling, which is strong on Ru, and can change or remove the moments, and with them the order and any gap.", "r²SCAN+U can choose the wrong magnetic order, or give one to a crystal that really has none.", "With a U, an order of the d orbitals can distort a crystal far more than it really does."], "caution": "Some of these results are doubtful; see the notes after them.", "structure": {"cell": {"a": 9.871, "b": 5.76, "c": 14.073, "beta": 90.68}, "sites": [["Ba", "2a", 0, 0, 0], ["Ba", "2a", 0.0018, 0, 0.6691], ["Ba", "2a", 0.3253, 0, 0.1779], ["Ba", "2a", 0.3289, 0, 0.4924], ["Ba", "2a", 0.6585, 0, 0.3303], ["Ba", "2a", 0.6706, 0, 0.8342], ["Co", "2a", 0.6616, 0, 0.0933], ["Co", "2a", 0.6656, 0, 0.5806], ["Co", "2a", 0.9942, 0, 0.2367], ["Ru", "2a", 0.3366, 0, 0.7379], ["Ru", "2a", 0.3368, 0, 0.932], ["Ru", "2a", 0.995, 0, 0.423], ["O", "2a", 0.1425, 0, 0.3277], ["O", "2a", 0.1868, 0, 0.8346], ["O", "2a", 0.4989, 0, 0.6666], ["O", "2a", 0.5068, 0, 0.0023], ["O", "2a", 0.8193, 0, 0.1618], ["O", "2a", 0.8326, 0, 0.4956], ["O", "4b", 0.0687, 0.2398, 0.1652], ["O", "4b", 0.0773, 0.2416, 0.4972], ["O", "4b", 0.2529, 0.2432, 0], ["O", "4b", 0.254, 0.2412, 0.665], ["O", "4b", 0.4126, 0.2246, 0.8352], ["O", "4b", 0.4187, 0.2807, 0.3264]], "relaxed_in": "r²SCAN+U (U = 2.3 eV on Co)", "before_relaxation": {"source": "a calculated one from the Materials Project", "space_group": "P3m1", "cell": {"a": 5.815, "c": 14.142}, "sites": [["Ba", "1a", 0, 0, 0], ["Ba", "1a", 0, 0, 0.4952], ["Ba", "1b", "1/3", "2/3", 0.1647], ["Ba", "1b", "1/3", "2/3", 0.8363], ["Ba", "1c", "2/3", "1/3", 0.3422], ["Ba", "1c", "2/3", "1/3", 0.6576], ["Co", "1a", 0, 0, 0.2528], ["Co", "1a", 0, 0, 0.7472], ["Co", "1b", "1/3", "2/3", 0.3968], ["Ru", "1b", "1/3", "2/3", 0.5897], ["Ru", "1c", "2/3", "1/3", 0.0892], ["Ru", "1c", "2/3", "1/3", 0.9095], ["O", "3d", 0.1708, 0.8292, 0.333], ["O", "3d", 0.1729, 0.8271, 0.666], ["O", "3d", 0.4836, 0.5164, 0.501], ["O", "3d", 0.5087, 0.4913, 0.9986], ["O", "3d", 0.8282, 0.1718, 0.8348], ["O", "3d", 0.8295, 0.1705, 0.1631]]}}, "values": {"formation_energy_eV_per_atom": -2.107, "energy_above_hull_meV_per_atom": 26, "band_gap_eV": 0.69, "gap_is_direct": true, "least_direct_gap_eV": 0.69, "density_g_per_cm3": 6.61, "volume_Å3_per_atom": 13.33, "magnetic_order": "ferrimagnetic", "kind_of_order_is_decided_in_this_method": false, "net_moment_μB_per_formula_unit": 3.67, "dimensions_of_bonding": 3, "is_polar": true, "nearest_neighbours_Å": {"Co–O": 1.82, "Ru–O": 1.89, "Ba–O": 2.78}, "neighbours": {"Ba1, Ba2, Ba3, Ba5 and Ba6": "12 O at 2.78 to 3.07 Å", "Ba4": "12 O at 2.85 to 2.98 Å [BaO₁₂ cuboctahedron]", "Co1": "6 O at 1.82 to 2.18 Å [CoO₆ octahedron, uneven bonds, angles 85 to 97°]", "Co2": "6 O (2 at 2.05, 2 at 2.08 and 2 at 2.09 Å) [CoO₆ octahedron]", "Co3": "6 O at 1.86 to 2.01 Å [CoO₆ octahedron, angles 81 to 96°]", "Ru1, Ru2 and Ru3": "6 O at 1.89 to 2.03 Å [RuO₆ octahedron, angles 79 to 97°]", "O1, O3, O4, O6, O8, O10 and O12": "1 Co at 1.93 to 2.09 Å, 1 Ru at 1.90 to 2.00 Å (Co–O–Ru 83 to 179°) and 4 Ba at 2.79 to 3.07 Å", "O2 and O11": "2 Ru at 2.01 to 2.03 Å (85° apart) and 4 Ba at 2.86 to 2.99 Å", "O5 and O7": "2 Co at 1.82 to 2.03 Å (176 to 180° apart) and 4 Ba at 2.78 to 2.91 Å", "O9": "1 Ru at 1.89 Å, 1 Co at 2.18 Å (Ru–O–Co 173°) and 4 Ba at 2.85 to 2.95 Å"}, "shortest_distances_of_other_pairs_Å": {"Co–Ru": 2.62, "Ru–Ru": 2.73, "Ba–Co": 3.33, "Ba–Ru": 3.43, "Co–Co": 3.83, "Ba–Ba": 3.91}, "lowest_mixture_of_other_formulas": [{"formula": "Ba3CoRu2O9", "space_group": "P6_3/mmc", "share_of_atoms": 0.75, "formation_energy_eV_per_atom": -2.18, "structure_is_from": "the Materials Project"}, {"formula": "BaCoO3", "space_group": "P6_3/mmc", "share_of_atoms": 0.25, "formation_energy_eV_per_atom": -1.956, "structure_is_from": "the Materials Project"}], "energy_above_that_mixture_meV_per_atom": 17}, "notes_on_the_results": {"notes": ["The crystal's relaxation began in space group P3m1 with 30 atoms in the primitive cell, and didn't keep that symmetry.", "Through its 12 O, each Ba shares faces with 6 to 7 Ba, 2 to 6 Co and 1 to 6 Ru, and corners with 9 to 12 Ba, 0 to 3 Co and 0 to 3 Ru. Through its 6 O, Co1 shares faces with 8 Ba, and corners with 3 Co (Co–O–Co 176 to 180°) and 3 Ru. Through its 6 O, Co2 shares faces with 8 Ba, and corners with 6 Ru. Through its 6 O, Co3 shares faces with 7 Ba and 1 Ru, and corners with 3 Ba and 3 Co (Co–O–Co 176 to 180°). Through their 6 O, Ru1 and Ru2 each share faces with 7 Ba and 1 Ru, and corners with 3 Ba and 3 Co. Through its 6 O, Ru3 shares faces with 7 Ba and 1 Co, and corners with 3 Ba and 3 Co.", "The crystal lies 26 meV per atom above another structure of this formula, one from our own calculations in space group C2/m. That structure has a formation energy of −2.132 eV per atom and 13.4 Å³ per atom, and is listed with 20 atoms in its primitive cell. On its own mesh of k-points, that structure's gap is 0.9 eV in r²SCAN+U (a full calculation may find another magnetic order, and a gap that differs by about 1 eV).", "The magnetic order is undecided, since the lowest states are too close to rank with confidence.", "Occupations of the d shells' natural orbitals, out of 1 for each spin, with U = 2.3 eV on Co: Co1, majority 1.00 × 3, 0.98, 0.97 and minority 0.99, 0.35, 0.27, 0.24, 0.16; Co2, majority 1.00 × 3, 0.98 × 2 and minority 0.96, 0.94, 0.13, 0.12, 0.06; Co3, majority 1.00 × 3, 0.63, 0.61 and minority 0.98 × 2, 0.41, 0.27, 0.24.", "The electrons with a U may settle in several states, and this is the lowest that a search found in this cell. The orbitals with a U have less symmetry than the starting structure, and the atoms were free to follow.", "The band gap is direct, at the zone-boundary point k = (1, 0, −0.5). Both edges of the gap belong to the majority spin. Here k is in the reciprocal axes of the conventional cell.", "The crystal has moments on Ru, which has no U, and in our tests on such compounds the gap in r²SCAN+U was typically a third of HSE06's."]}, "run_times": {"relaxation_and_ground_state": ["The learned potential PET-OMat, first guess at the structure, which DFT may not use (30 atoms): 9 s on 4 vCPUs (AMD EPYC).", "r²SCAN+U single point (30 atoms, 36 k-points, spin-polarised): 2.7 min on 4 vCPUs (Intel Xeon).", "r²SCAN+U search for the lowest filling of the orbitals, 4 runs (30 atoms, 9 k-points, spin-polarised, light settings): 3.2 to 31 min each on 4 vCPUs (Intel Xeon), summing to 64 min.", "r²SCAN+U single point, 7 runs (30 atoms, spin-polarised): from 78 s (16 k-points, light settings) to 14 min (36 k-points) on 4 vCPUs (Intel Xeon), summing to 52 min.", "r²SCAN+U single point, 92 runs: from 14 s (30 atoms, 24 k-points, spin-polarised) to 7.3 min (120 atoms, 24 k-points, spin-polarised, light settings) on 16 vCPUs, summing to 91 min.", "r²SCAN+U relaxation, 19 runs: from 72 s (30 atoms, 120 k-points, 11 steps) to 26 min (30 atoms, 120 k-points, spin-polarised, 19 steps) on 16 vCPUs, summing to 85 min.", "r²SCAN+U single point with band energies, 2 runs (30 atoms, 96 k-points, spin-polarised): 56 s (bands at 102 k-points) and 85 s (bands at 38 k-points) on 16 vCPUs.", "Together these used 56 vCPU-hours."]}}